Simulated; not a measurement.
{"formula": "Fe2N", "space_group": "P-31m", "property": "orbital make-up of the electronic states", "method": {"name": "r²SCAN, with Löwdin's projections of the states", "program": "our DFT code", "known_error": "In our tests on 61 crystals, our DFT code and VASP agreed within 0.05 eV on a centre and 1 point on a share nine times in ten, but another choice of orbitals often changes a share by 10 to 60% of itself, and typically moves a centre by 0.1 eV, or by 0.3 for an early metal's d and 0.7 for a metal's p."}, "notes": ["Our DFT code projects the states on free atoms' orbitals, made orthogonal by Löwdin's method, and our own script averages over energy, so counts and shares are approximate.", "A shell's centre is the mean energy of the middle 80% of its filled states, over all its element's atoms, and its marks are the means around their 10% and 90% points. Its count includes its share of the bonds, so a formally empty shell has one too.", "What a shell has below the lowest energy that is counted, as in the 2s bands of N, O and F, is left out, so its count can be short.", "Energies are from the Fermi level, and states are counted down to −12 eV. A shell may have gaps between its marks, so its centre is a mean and needn't be a level. Weight in a distant band can pull a mark far out, and the centre too.", "Densities of states are of both spins, and are converged to about 5%, except beside narrow peaks and in dips. Those at the Fermi level are averaged over about 0.1 eV, so beside a steep edge they take in its tail.", "The rest of the states lies in shells that aren't named, such as most elements' outer s, or in no orbital, as between the atoms. Most metals' empty p shells aren't projected on, so their neighbours' counts and shares take in part of that weight.", "The remaining notes are on the crystal's structure and ground state.", "r²SCAN can give a metal moments that are too large, or that the real one lacks, and can choose the wrong order."], "caution": "The crystal's structure or ground state is in some doubt; see the notes after the results.", "structure": {"cell": {"a": 4.902, "c": 4.362}, "sites": [["Fe", "6k", 0.3426, 0, 0.2384], ["N", "1a", 0, 0, 0], ["N", "2d", "1/3", "2/3", 0.5]], "relaxed_in": "r²SCAN", "starting_structure": "a calculated one from the Materials Project"}, "values": {"filled_shells": {"Fe 3d": {"electrons_per_atom": 6.5, "centre_eV": -3.45, "lower_mark_eV": -6.5, "upper_mark_eV": -1.0}, "N 2p": {"electrons_per_atom": 4.4, "centre_eV": -6.59, "lower_mark_eV": -8.3, "upper_mark_eV": -2.5}}, "states_at_the_fermi_level_per_eV_per_atom": 0.47, "mean_states_per_eV_per_atom_in_ranges_from_the_fermi_level": {"−1.5 to 0 eV": 0.5, "−0.3 to 0 eV": 0.46, "0 to 0.3 eV": 0.69, "0 to 1.5 eV": 1.07}, "shares_at_the_fermi_level_percent": {"Fe 3d": 87, "N 2p": 7, "the rest": 7}, "states_at_the_fermi_level_per_eV_per_atom_of_its_element": {"Fe 3d": 0.61, "N 2p": 0.092}}, "ground_state": {"method": "r²SCAN", "program": "our DFT code", "energy_above_hull_meV_per_atom": 108, "magnetic_order": "ferrimagnetic", "kind_of_order_is_decided_in_this_method": false}, "notes_on_the_results": {"notes": ["Within 1.5 eV of the Fermi level the density of states, per eV and atom and averaged over about 0.1 eV, is highest (1.55) at +1.25 eV. Within 1.5 eV of the Fermi level it is lowest (0.44) at −1.00 eV.", "The remaining notes are on the crystal's structure and ground state.", "The magnetic order is undecided, since the lowest states are too close to rank with confidence.", "In its magnetic order, a distortion strains the crystal by up to 2.9% and shifts atoms by up to 0.07 Å, which is averaged out in the structure that is given."]}, "run_times": {"this_property": ["Our DFT code, r²SCAN single point with density of states (9 atoms, 648 k-points, 3,840-point k-mesh for the density of states, spin-polarised): 62 s on 16 vCPUs (AMD EPYC)."]}}